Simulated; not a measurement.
{"formula": "Na2TiF6", "space_group": "P321", "property": "Seebeck coefficient against doping and temperature", "of": {"carriers": "electrons"}, "method": {"name": "Boltzmann equation at a constant relaxation time, on HSE06's bands with spin–orbit coupling, as our own script fitted them to its levels and r²SCAN's", "program": "The DFT code and BoltzTraP2 26.3.1", "known_error": "In our only tests with gaps over 1 eV in r²SCAN, on three oxides and TiCoSb, whose gaps reach 2.2 eV, it fell short of all 14 measured coefficients, typically by a third."}, "notes": ["BoltzTraP2 interpolated the bands from 23 k-points that symmetry leaves distinct, and misses further points near the edges by about 1 meV.", "Each mass is that of one parabolic band with as many electrons and the same conductivity or Seebeck coefficient.", "The values without an axis are for grains of all orientations side by side.", "While one sign of carrier conducts, the coefficient depends on how the relaxation time changes with energy, and not on its length. The second set of values has scattering in proportion to the density of states, which in doped crystals missed measurements by more, nearly always falling short, and sometimes had the wrong sign.", "Doping only moves the Fermi level in the static crystal's bands, which is crude at 10²¹ per cm³. Phonon drag and polarons are left out, and whether the crystal can be so doped or so heated isn't calculated.", "The remaining notes are on the crystal's structure and ground state.", "The gap of a halide in r²SCAN is typically 25 to 35% too narrow, by our tests."], "caution": "Some of these results are doubtful; see the notes after them.", "values": {"net_doping_per_cm3": [1e+18, 1e+19, 1e+20, 1e+21], "seebeck_coefficient_microvolt_per_K": {"300 K": [-782, -584, -385, -187], "600 K": [-859, -660, -462, -264], "900 K": [-889, -690, -492, -293]}, "seebeck_coefficient_with_scattering_by_density_of_states_microvolt_per_K": {"300 K": [-751, -552, -354, -155], "600 K": [-827, -629, -430, -231], "900 K": [-862, -664, -465, -266]}, "seebeck_coefficient_by_axis_microvolt_per_K": {"a": {"300 K": [-767, -568, -371, -180], "600 K": [-877, -679, -481, -285], "900 K": [-908, -710, -512, -313]}, "c": {"300 K": [-786, -587, -388, -189], "600 K": [-854, -656, -458, -259], "900 K": [-884, -685, -487, -287]}}, "conductivity_over_relaxation_time_1e18_per_ohm_m_s": {"300 K": [0.00025, 0.0025, 0.025, 0.21], "600 K": [8.7e-05, 0.00087, 0.0086, 0.08], "900 K": [5e-05, 0.0005, 0.0049, 0.047]}, "conductivity_over_relaxation_time_by_axis_1e18_per_ohm_m_s": {"a": {"300 K": [6.8e-05, 0.00068, 0.0066, 0.053], "600 K": [2.4e-05, 0.00024, 0.0024, 0.023], "900 K": [1.5e-05, 0.00015, 0.0015, 0.015]}, "c": {"300 K": [0.00061, 0.0061, 0.06, 0.52], "600 K": [0.00021, 0.0021, 0.021, 0.2], "900 K": [0.00012, 0.0012, 0.012, 0.11]}}, "fermi_level_above_the_conduction_band_bottom_eV": {"300 K": [-0.2, -0.14, -0.08, -0.02], "600 K": [-0.46, -0.35, -0.23, -0.11], "900 K": [-0.74, -0.56, -0.38, -0.2]}, "conductivity_mass_in_electron_masses": {"300 K": [110, 110, 110, 130], "600 K": [330, 330, 330, 350], "900 K": [570, 570, 570, 600]}, "seebeck_mass_in_electron_masses": {"300 K": [9.4, 9.3, 9.3, 8.6], "600 K": [8.5, 8.5, 8.4, 8.2], "900 K": [7.1, 7.1, 7.1, 6.9]}, "highest_power_factor_over_relaxation_time_1e10_W_per_m_K2_s": {"300 K": 0.74, "600 K": 0.56, "900 K": 0.41}, "doping_at_that_power_factor_per_cm3": {"300 K": 8e+20, "600 K": 1e+21, "900 K": 1e+21}, "seebeck_coefficient_at_that_power_factor_microvolt_per_K": {"300 K": -204, "600 K": -264, "900 K": -293}, "gap_of_these_bands_eV": 7.21}, "structure": {"cell": {"a": 9.163, "c": 5.076}, "sites": [["Na", "3e", 0.3724, 0, 0], ["Na", "3f", 0.708, 0, 0.5], ["Ti", "1a", 0, 0, 0], ["Ti", "2d", "1/3", "2/3", 0.5001], ["F", "6g", 0.0837, 0.1933, 0.7898], ["F", "6g", 0.1407, 0.5904, 0.7108], ["F", "6g", 0.2252, 0.4728, 0.2897]], "relaxed_in": "r²SCAN", "starting_structure": "a calculated one from the Materials Project"}, "ground_state": {"method": "r²SCAN", "program": "dft", "energy_above_hull_meV_per_atom": 0, "magnetic_order": "none"}, "notes_on_the_results": {"notes": ["The electrons are so heavy that they may hop rather than move in bands, which the calculation assumes.", "The bands are r²SCAN's, corrected by a fit to HSE06's own levels at 23 k-points. Near the edges the fit misses a point that is left out of it by about 1 meV, on average.", "The bands have a gap of 7.21 eV, against a gap of 5.52 eV in r²SCAN with spin–orbit coupling.", "Within 0.3 eV of their bottom, the conduction bands have minima at Γ (one valley), at H (one valley, 0.05 eV higher), at H (one valley, 0.08 eV higher), at A (one valley, 0.09 eV higher) and further off at other points. Near the valence band's top the fit misses one of HSE06's own levels by 27 meV. Valleys with a barrier of under 15 meV between them count as one.", "The highest power factor is sought among the dopings of 10¹⁷ to 10²¹ per cm³ that give the coefficient the carriers' own sign, and leave the Fermi level within 0.5 eV of the gap. At 600 and 900 K it is still rising at one of those limits."]}, "run_times": {"this_property": ["r²SCAN+SOC single point with band energies, 4 runs (27 atoms, 36 k-points): from 34 s (bands at 6 k-points) to 1.8 min (bands at 40 k-points) on 16 vCPUs (Intel Xeon), summing to 4.2 min.", "Gaussian-process model of a hybrid's correction to the bands, 3 runs: 1 to 2 s each on 4 vCPUs (AMD EPYC), summing to 5 s.", "HSE06+SOC single point with band energies, 3 runs (27 atoms, 16 k-points, light settings): from 3.7 min (bands at 6 k-points) to 5.7 min (bands at 5 k-points) on 32 vCPUs (Intel Xeon), summing to 14 min.", "BoltzTraP2, band interpolation and Boltzmann transport (27 atoms, 72 bands, 23 irreducible k-points): 14 s on 4 vCPUs (AMD EPYC).", "BoltzTraP2, band interpolation and search for valleys (27 atoms, 72 bands, 23 irreducible k-points): 4 s on 4 vCPUs (AMD EPYC).", "Together these used 8.8 vCPU-hours."]}}